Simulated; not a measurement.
{"formula": "KTlZn2Cl8", "space_group": "C2/m", "property": "band gap", "method": {"name": "HSE06, without phonons or spin–orbit coupling, but for the values that name the coupling", "program": "dft", "known_error": "In our tests on 31 oxides and halides of Zn, Cd, Ga, In, Ge, Sn or Sb, HSE06's gap was nearly always narrower than the measured one, by 0.55 eV on average."}, "notes": ["The change that spin–orbit coupling makes to the gap is from HSE06 made self-consistent with it.", "Coordinates of k are in the reciprocal axes of the conventional cell."], "values": {"band_gap_eV": 2.78, "gap_type": "indirect", "valence_top_at": "zone-boundary point k = (0, 0, 0.5)", "conduction_bottom_at": "Γ", "least_direct_gap_eV": 2.83, "least_direct_gap_at": "Γ", "band_gap_with_spin_orbit_eV": 2.79, "gap_type_with_spin_orbit": "indirect, but nearly direct", "least_direct_gap_with_spin_orbit_eV": 2.82}, "structure": {"cell": {"a": 10.033, "b": 7.138, "c": 9.034, "beta": 97.78}, "sites": [["K", "2a", 0, 0, 0], ["Tl", "2c", 0, 0, 0.5], ["Zn", "4i", 0.3823, 0, 0.7256], ["Cl", "4i", 0.2563, 0, 0.4962], ["Cl", "4i", 0.3103, 0, 0.9421], ["Cl", "8j", 0.0292, 0.2491, 0.7154]], "relaxed_in": "r²SCAN+rVV10", "starting_structure": "a calculated one from the Alexandria database"}, "ground_state": {"method": "r²SCAN+rVV10", "program": "dft", "energy_above_hull_meV_per_atom": 35, "band_gap_eV": 1.97, "band_gap_with_spin_orbit_eV": 1.97, "magnetic_order": "none"}, "run_times": {"this_property": ["HSE06 single point with band energies, 2 runs (12 atoms): 24 s (16 k-points, bands at 1 k-point) and 28 s (36 k-points, bands at 3 k-points) on 16 vCPUs (Intel Xeon).", "HSE06+SOC single point with band energies (12 atoms, 16 k-points, bands at 1 k-point): 93 s on 16 vCPUs (Intel Xeon).", "Together these used 39 vCPU-minutes."]}}